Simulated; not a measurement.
{"formula": "Ba2Pd6BiSb", "space_group": "C2/m", "property": "Mössbauer parameters", "of": {"nucleus": "121Sb"}, "method": {"name": "r²SCAN+rVV10", "program": "dft", "known_error": "In our tests its isomer shifts missed 16 measured ones by 0.5 mm/s on average, and its quadrupole couplings missed 83 measured ones of various elements, three of them Sb's, by 10% in the median."}, "notes": ["The parameters are for atoms at rest. Velocities are for the γ ray of 37.13 keV. The coupling is eQVzz, for the ground level's tabulated quadrupole moment Q of −543 mb (Stone, IAEA, INDC(NDS)-0833, 2021).", "The isomer shift is against InSb, from the density at the nucleus by a straight line that is fitted to the measured shifts of 16 sites. In our tests that line put InSb itself at +0.47 mm/s, and not at zero. How well it ranks similar crystals hasn't been tested.", "Spin–orbit coupling is left out, which can move the gradients at and beside Bi and Sb. In our tests it moved some heavy elements' by next to nothing, and Bi's in Bi₂Se₃ by over half."], "structure": {"cell": {"a": 12.771, "b": 5.706, "c": 8.873, "beta": 131.93}, "sites": [["Ba", "4i", 0.2481, 0, 0.7865], ["Pd", "4i", 0.2516, 0, 0.4003], ["Pd", "8j", 0.0206, 0.2512, 0.2752], ["Bi", "2a", 0, 0, 0], ["Sb", "2d", 0, 0.5, 0.5]], "relaxed_in": "r²SCAN+rVV10", "starting_structure": "a calculated one from the Alexandria database"}, "values": {"sites": {"Sb": {"isomer_shift_mm_per_s": 2.33, "quadrupole_coupling_mm_per_s": -4.74, "Vzz_1e21_V_per_m2": 10.8, "asymmetry": 0.01, "Vzz_axis": "at 81° to its shortest bond (to Pd)"}}}, "ground_state": {"method": "r²SCAN+rVV10", "program": "dft", "energy_above_hull_meV_per_atom": 55, "magnetic_order": "none"}, "notes_on_the_results": {"notes": ["By Löwdin's projections, Sb's valence shell holds 1.46 s and 3.55 p electrons, of which the p orbital along the axis of Vzz holds 1.14 electrons, and the two across it 1.20 each on average. These counts move charge from anions to cations, so they compare only between sites with like neighbours, and to about 0.03 electron. In our tests an imbalance of under 0.2 electron followed the gradient poorly. In a few test crystals an s electron was worth about −19 mm/s of shift, and a p electron +1."]}, "run_times": {"this_property": ["r²SCAN+rVV10 single point with electric field gradients, 2 runs (10 atoms): 30 s (864 k-points) and 46 s (1,792 k-points) on 16 vCPUs (AMD EPYC).", "r²SCAN+rVV10 single point (10 atoms, 384 k-points): 22 s on 16 vCPUs (AMD EPYC).", "Together these used 26 vCPU-minutes."]}}